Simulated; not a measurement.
{"defect": "interstitial O", "place": "0.3 Å into the Si from interface 2, Si(001) under Si₂N₂O", "stack": "Si₂N₂O on Si(001)", "series": ["interstitial O in a stack of Si₂N₂O on Si(001), by its depth at interface 2, Si(001) under Si₂N₂O"], "model": "The clean cell has 244 atoms and is 11.5 × 11.5 Å in the plane. It repeats 18 Å of Si and 10 Å of amorphous Si₂N₂O, with no vacuum. In the plane the Si has r²SCAN's lattice constant (a = 5.444 Å). The film is one small, fully bonded network of about 2.9 g/cm³, which stands in for the glass. The channel's atoms with one, two and three bonds to O or N number 2, 6 and 1 at interface 1, and 2, 6 and 1 at interface 2. The cell is one of 48 networks that were annealed by switching bonds under a model of springs, with eight H atoms on chosen sorts of site. The learned potential PET-MAD relaxed the lowest, and r²SCAN chose among eight for a low energy, a clean gap, a small field in the channel and a usual density. The first choice broke bonds as it aged, and this is a later one. The cell was aged until 47 anneals and pushes with PET-MAD proposed nothing that r²SCAN put 0.01 eV lower. r²SCAN then relaxed its atoms and its period. A real interface has many local structures, and this is only one.", "method": "Plane-wave PAW DFT in our DFT code, with waves that fade out about a cutoff of 510 eV and end at 561, the one k-point (¼, ¼, ¼) and 0.01 eV of Gaussian smearing. The meta-GGA r²SCAN and the screened hybrid HSE06 each relaxed all the atoms, at a fixed lattice. The learned potential PET-MAD, which knows no charge, relaxed 82 starts near this site and proposed 18 forms. Rough neutral single points, and then the relaxed states' orbitals, suggested which charges could be stable with the Fermi level between about -1.6 and 2.7 eV on HSE06's scale below. No charge past ±4 was tried, nor past ±2 in a cell that differs from the clean one only by an O atom or an added H. r²SCAN relaxed the likeliest forms, and some that were built by rule, with the charge +2, +1, 0, −1 or −2. In each charge that it held, it also relaxed any new form among the lowest two that another learned potential found from those forms and 32 or more distortions. That search had two rounds, whose starts and forms are counted together, repeats included. The second had more and other distortions, and handed up to twice as many forms to r²SCAN. HSE06 relaxed the lowest of them and further starts, with the charge +1, 0, −1 or −2. Each charge's lowest state was then solved again, in every functional, with a free spin and a search for lower electronic states. A charge counts only if it stays at the defect. Its periodic images are removed by this study's own solution of Komsa and Pasquarello's model, with a Gaussian charge and a fitted dipole between layers of calculated permittivity, lined up at the far atoms. As a check, HSE06 relaxed each state again in a cell of twice the area, without that search. A layer's band edges are calculated apart, in the same functional on a k-mesh, and lined up by the potential at its inner atoms. They are the bulk material's, and lack a thin layer's confinement, though a monolayer's are those of the lone sheet. A crystal's have r²SCAN's shift from spin–orbit coupling, which nothing else has, and a glass's lie in the tails of its bands. No energy has vibrations or temperature.", "known_errors": "Against 10 measured levels of dangling bonds at Si and SiC under SiO₂, HSE06 was 0.58 eV off on average (28% of the gap). That failed our check, as it did no better between like cases than predicting no change. On Si its +1/0 levels were on average 0.31 eV too low (28%), and its 0/−1 levels 0.13 eV too high (12%). On SiC those of a C adatom over a second-layer C, which may not be the measured centre, were 2.01 eV too high (62%). Against 46 measured levels of main-group defects in bulk crystals, placed in the middle of such stacks' channels, HSE06 gave a value for 43, and was 0.13 eV off on average (7% of the gap). That missed our marks, but beat predicting no change between like cases. Against 24 measured levels of transition metals placed likewise, HSE06 was 0.18 eV off on average (13% of the gap). That passed our check. Against 9 measured levels in insulators, which are less surely assigned, HSE06 gave a value for 7, and was 0.54 eV off on average (8% of the insulator's calculated gap), mostly too low. That missed our marks, but beat predicting no change between like cases. Against 36 measured valence offsets at insulators, HSE06 was 0.73 eV off on average (36% of their size), mostly too low. That missed our marks, but beat predicting no change between like cases. HSE06's isotropic hyperfine couplings were a median of 22% from 9 measured ones. That missed our marks, but beat predicting no change between like cases. A 4×4 k-mesh moved r²SCAN's formation energies of seven defects by up to 0.03 eV (about 1%) in a stack on Si that is 12 Å wide, and a Si vacancy's by 0.18 eV (about 5%) in one of 11 Å. The search for forms had one round unless the method says two, and it can miss a lower one, above all in a glass. After one round, a harder search put some charge over 0.1 eV lower in r²SCAN in 18 of 70 random defects, by 0.55 eV on average (19% of those formation energies) and up to 1.3. After two, a third round did so in 8 of 50 others, by 0.47 eV on average (23% of those formation energies) and up to 1.0. A state with fewer than two unpaired electrons had our DFT code's light search for lower electronic states, and its standard one lowered none of 180 such states. In 139 defects, VASP's r²SCAN levels on the same structures differed by 0.02 eV on average (0.8% of the first layer's HSE06 gap).", "notes": ["In HSE06's charge −1 the defect's rebonding has left Si19 short of a bond, about 7 Å away and 3.7 Å into the Si from interface 2, Si(001) under Si₂N₂O. In charge −1 an unpaired electron is centred there. A carrier on such an atom counts as staying at the defect, but the place given and the model of the images don't follow it there. ", "In HSE06's charge −1 and −2 the added atom has pushed one of the stack's own over 2 Å away. The place given is the added atom's, and the trap may lie several Å from it.", "At a level outside the gap of Si, one of the two charges would in time give its carrier to those bands. It stays at the defect here, since this thin cell's gap is wider or its own atoms hold it."], "conventions": "Edges, levels and orbitals count from each functional's own valence edge of Si, where that layer comes nearest to the defect. A formation energy has the Fermi level there, and exchanges atoms with O₂ molecules. Atoms keep their numbers in the clean stack. The near atoms' places count from the defect's centre, with z across the layers. Each is at its periodic image nearest that, so a bond may cross the cell's edge. An IAO charge is an atom's charge in our DFT code's intrinsic atomic orbitals. A distortion includes any shift of whole layers against each other, which so small a cell can exaggerate.", "band_edges_eV": {"HSE06": {"Si": {"valence": 0.0, "conduction": 1.13}, "amorphous Si₂N₂O": {"valence": -1.78, "conduction": 3.23}}, "HISS": {"Si": {"valence": 0.0, "conduction": 1.41}, "amorphous Si₂N₂O": {"valence": -2.08, "conduction": 3.8}}, "TASK": {"Si": {"valence": 0.0, "conduction": 1.0}, "amorphous Si₂N₂O": {"valence": -1.65, "conduction": 3.65}}, "r²SCAN": {"Si": {"valence": 0.0, "conduction": 0.76}, "amorphous Si₂N₂O": {"valence": -1.42, "conduction": 2.64}}, "G₀W₀ from HSE06, in the bulk crystal, on HSE06's scale, with no like correction to the defect's levels": {"known_error": "G₀W₀'s edges aren't shown to be better than the hybrids'. It has no vertex terms or vibrations, its gap of Si is 1.41 eV, or 26% over the 1.12 measured at room temperature, and a start from r²SCAN made seven crystals' gaps 6 to 15% narrower.", "Si": {"valence": -0.55, "conduction": 0.86}}}, "lowest held charges as the Fermi level rises through the gap of Si": {"HSE06": ["0"], "HISS": ["0"], "TASK": ["0"], "r²SCAN": ["0"]}, "charge_transition_levels": [{"charges": "0/−1", "eV": {"HSE06": 2.54, "HISS": 2.91, "TASK": 2.32, "r²SCAN": 2.14}, "against Si": {"over the conduction edge": ["HSE06", "HISS", "TASK", "r²SCAN"]}, "in_HSE06": {"both_charges_can_be_the_lowest": false, "mass_weighted_distortion_angstrom_root_u": 21.7, "note": "The two charges differ in their bonds, so the distortion and any relaxation energy include that rebonding, which may have a barrier.", "from the edges of Si, eV": {"over_valence": 2.54, "under_conduction": -1.41}, "from the edges of amorphous Si₂N₂O, eV": {"over_valence": 4.32, "under_conduction": 0.69}, "eV in a cell of twice the area": 2.49}}, {"charges": "0/−2", "eV": {"HSE06": 1.49, "HISS": 1.83, "TASK": 1.27, "r²SCAN": 1.19}, "against Si": {"over the conduction edge": ["HSE06", "HISS", "TASK", "r²SCAN"]}, "in_HSE06": {"both_charges_can_be_the_lowest": true, "mass_weighted_distortion_angstrom_root_u": 21.8, "note": "The two charges differ in their bonds, so the distortion and any relaxation energy include that rebonding, which may have a barrier.", "from the edges of Si, eV": {"over_valence": 1.49, "under_conduction": -0.36}, "from the edges of amorphous Si₂N₂O, eV": {"over_valence": 3.27, "under_conduction": 1.74}, "eV in a cell of twice the area": 1.51}}, {"charges": "−1/−2", "eV": {"HSE06": 0.44, "HISS": 0.75, "TASK": 0.22, "r²SCAN": 0.24}, "against Si": {"in the gap": ["HSE06", "HISS", "TASK", "r²SCAN"]}, "in_HSE06": {"both_charges_can_be_the_lowest": false, "mass_weighted_distortion_angstrom_root_u": 2.2, "note": "The two charges differ in their bonds, so the distortion and any relaxation energy include that rebonding, which may have a barrier.", "from the edges of Si, eV": {"over_valence": 0.44, "under_conduction": 0.68}, "from the edges of amorphous Si₂N₂O, eV": {"over_valence": 2.22, "under_conduction": 2.79}, "at the fixed atoms of charge −1": {"relaxation_energy_eV": 0.37}, "eV in a cell of twice the area": 0.53}}], "U = E(q+1) + E(q−1) − 2E(q), in eV, by q": {"−1": {"HSE06": -2.1, "HISS": -2.16, "TASK": -2.09, "r²SCAN": -1.9}}, "charge_states": [{"charge": "0", "formation_energy_eV": {"HSE06": -3.39, "HISS": -3.7, "r²SCAN": -3.55}, "in_HSE06": {"net_spin_moment_mu_B": 0, "atoms": [{"atom": "O245", "bonds_angstrom": {"Si194": 1.584, "Si1": 1.652}, "bond_angles_degrees": [122.0], "iao_charge": -0.9}, {"atom": "Si1", "bonds_angstrom": {"O245": 1.652, "N135": 1.752, "Si11": 2.322, "Si13": 2.324}, "bond_angles_degrees": [80.5, 93.7, 103.2, 120.0, 128.9, 133.8], "iao_charge": 0.86, "iao_charge_in_the_clean_stack": 0.36}, {"atom": "Si194", "bonds_angstrom": {"O245": 1.584, "N130": 1.655, "N139": 1.683, "N152": 1.722}, "bond_angles_degrees": [96.8, 103.5, 111.5, 114.3, 115.0, 116.3], "iao_charge": 1.58, "iao_charge_in_the_clean_stack": 1.13}], "new_bonds_angstrom": {"Si1–O245": 1.65, "Si194–O245": 1.58}, "broken_bonds_angstrom": {"Si1–Si194": 2.83}, "largest_move_of_a_host_atom_angstrom": {"within 5 Å": 0.3, "beyond": 0.11}, "included_correction_for_periodic_images_eV": 0.0, "near_atoms_angstrom": {"O245": [0.0, 0.0, 0.0], "Si194": [-0.65, -0.68, -1.28], "Si1": [0.86, -0.87, 1.11], "N130": [-2.1, -1.23, -0.73], "Si11": [0.67, 1.14, 2.26], "N135": [2.13, -1.6, 0.15], "N152": [-0.7, 0.41, -2.61], "N139": [0.32, -1.84, -2.01], "N144": [0.63, 2.57, -0.98], "Si2": [0.03, 2.82, 0.65], "Si192": [0.16, 1.86, -2.5], "Si218": [1.6, -2.67, -1.17], "Si7": [-3.42, -1.01, 0.39], "Si13": [0.3, -2.86, 2.16], "Si20": [-1.4, 0.88, 3.34], "Si17": [-3.24, 0.94, 1.8], "Si8": [-2.41, 2.88, 0.74]}}, "change of HSE06's formation energy in a cell of twice the area, eV": 0.0, "higher_forms_without_the_electronic_search": {"r²SCAN": [{"eV_higher": 0.37, "net_spin_moment_mu_B": 0, "new_bonds_angstrom": {"Si1–Si6": 2.39, "Si1–O245": 1.65, "Si13–N135": 1.77, "Si194–O245": 1.62}, "broken_bonds_angstrom": {"Si1–Si13": 2.87, "Si1–Si194": 2.84, "Si6–N135": 3.19}}, {"eV_higher": 1.18, "net_spin_moment_mu_B": 0, "new_bonds_angstrom": {"Si1–Si218": 2.35, "Si1–O245": 1.67, "Si11–N135": 1.84, "Si194–O245": 1.6}, "broken_bonds_angstrom": {"Si1–Si11": 2.83, "Si1–Si194": 2.73, "N135–Si218": 3.7}}, {"eV_higher": 2.28, "net_spin_moment_mu_B": 0, "new_bonds_angstrom": {"Si3–O245": 1.62, "Si10–O225": 1.66, "N162–Si175": 2.0, "Si198–O245": 1.62}, "broken_bonds_angstrom": {"Si3–O225": 3.34, "Si10–Si19": 3.5, "N162–Si198": 2.92}}]}}, {"charge": "−1", "formation_energy_eV": {"HSE06": -0.86, "HISS": -0.79, "r²SCAN": -1.41}, "in_HSE06": {"net_spin_moment_mu_B": 1, "atoms": [{"atom": "O245", "bonds_angstrom": {"Si3": 1.619, "Si198": 1.623}, "bond_angles_degrees": [141.0], "iao_charge": -0.9}, {"atom": "Si19", "bonds_angstrom": {"Si16": 2.311, "Si31": 2.323, "Si29": 2.352}, "bond_angles_degrees": [108.2, 111.5, 113.6], "iao_charge": -0.03, "iao_charge_in_the_clean_stack": -0.01}, {"atom": "Si3", "bonds_angstrom": {"O245": 1.619, "O240": 1.655, "Si14": 2.343, "Si12": 2.378}, "bond_angles_degrees": [106.4, 107.3, 107.9, 108.8, 111.9, 114.3], "iao_charge": 1.07, "iao_charge_in_the_clean_stack": 1.05}, {"atom": "O225", "bonds_angstrom": {"Si198": 1.626, "Si10": 1.674}, "bond_angles_degrees": [127.1], "iao_charge": -0.91, "iao_charge_in_the_clean_stack": -0.88}, {"atom": "Si10", "bonds_angstrom": {"O225": 1.674, "Si2": 2.401, "Si4": 2.418, "Si22": 2.425}, "bond_angles_degrees": [90.4, 95.2, 96.8, 118.2, 118.7, 121.6], "iao_charge": 0.4, "iao_charge_in_the_clean_stack": -0.11}, {"atom": "N162", "bonds_angstrom": {"Si212": 1.674, "Si192": 1.694, "Si175": 1.976}, "bond_angles_degrees": [83.8, 129.2, 137.4], "iao_charge": -1.15, "iao_charge_in_the_clean_stack": -1.15}, {"atom": "Si198", "bonds_angstrom": {"O232": 1.601, "O245": 1.623, "O225": 1.626, "N144": 1.749}, "bond_angles_degrees": [104.1, 107.6, 109.8, 110.5, 111.0, 113.4], "iao_charge": 1.71, "iao_charge_in_the_clean_stack": 1.66}], "new_bonds_angstrom": {"Si3–O245": 1.62, "Si10–O225": 1.67, "N162–Si175": 1.98, "Si198–O245": 1.62}, "broken_bonds_angstrom": {"Si3–O225": 3.32, "Si10–Si19": 3.11, "N162–Si198": 2.94}, "largest_move_of_a_host_atom_angstrom": {"within 5 Å": 2.43, "beyond": 0.31}, "hirshfeld_spins": {"Si19": 0.42, "Si10": 0.09}, "hyperfine_couplings_MHz": [{"atom": "Si19", "isotope": "Si-29", "isotropic": -196.0, "principal_values": [-309.2, -139.7, -139.0]}, {"atom": "Si10", "isotope": "Si-29", "isotropic": -43.9, "principal_values": [-45.8, -43.7, -42.1]}, {"atom": "Si24", "isotope": "Si-29", "isotropic": -22.1, "principal_values": [-31.9, -17.3, -17.1]}, {"atom": "Si31", "isotope": "Si-29", "isotropic": -2.5, "principal_values": [-8.8, -0.3, 1.5]}], "localised_orbitals": [{"eV": 0.88, "spin": "down", "filling": 0.0, "share_on_the_near_atoms": 0.67, "largest_shares": {"Si19": 0.35, "Si10": 0.08}}], "included_correction_for_periodic_images_eV": 0.08, "near_atoms_angstrom": {"Si194": [-0.51, -0.65, -1.1], "Si1": [0.7, -0.85, 0.85], "Si11": [0.52, 1.08, 2.11], "N130": [-2.06, -1.12, -0.64], "N152": [-0.6, 0.48, -2.44], "N135": [2.14, -1.52, 0.08], "N139": [0.32, -1.83, -2.03], "N144": [0.63, 2.61, -0.91], "Si2": [-0.14, 2.83, 0.66], "Si192": [0.21, 1.98, -2.49], "Si218": [1.63, -2.63, -1.21], "Si13": [0.29, -2.78, 2.13], "Si7": [-3.42, -0.97, 0.42], "Si20": [-1.47, 0.87, 3.34], "Si17": [-3.33, 0.96, 1.83], "Si8": [-2.53, 2.9, 0.76], "Si198": [2.09, 3.56, -1.03], "N162": [1.59, 1.99, -3.47], "O245": [3.37, 2.7, -0.53], "Si4": [-0.01, -4.51, 0.6], "Si14": [4.22, 0.81, 1.95], "Si10": [0.88, 4.9, 1.31], "O225": [1.98, 4.77, 0.06], "Si212": [2.39, 0.93, -4.49], "Si3": [4.53, 2.71, 0.61], "O232": [2.26, 4.16, -2.5], "Si175": [1.11, 3.89, -3.76], "Si29": [-1.41, 2.85, 4.66], "Si16": [-3.18, 4.81, 1.97], "Si19": [-1.4, 4.85, 3.43], "O240": [-5.57, 2.58, -0.17], "Si22": [2.51, 4.87, 3.11], "Si12": [4.58, 4.76, 1.81], "Si31": [-1.42, -4.79, 4.76]}}, "change of HSE06's formation energy in a cell of twice the area, eV": -0.05, "higher_forms_without_the_electronic_search": {"r²SCAN": [{"eV_higher": 0.51, "net_spin_moment_mu_B": 1, "new_bonds_angstrom": {"Si3–O245": 1.66, "Si198–O245": 1.7}, "broken_bonds_angstrom": {"Si3–Si12": 3.21}}]}}, {"charge": "−2", "formation_energy_eV": {"HSE06": -0.41, "HISS": -0.04, "r²SCAN": -1.17}, "in_HSE06": {"net_spin_moment_mu_B": 0, "atoms": [{"atom": "O245", "bonds_angstrom": {"Si3": 1.619, "Si198": 1.627}, "bond_angles_degrees": [140.1], "iao_charge": -0.9}, {"atom": "Si3", "bonds_angstrom": {"O245": 1.619, "O240": 1.658, "Si14": 2.348, "Si12": 2.377}, "bond_angles_degrees": [106.6, 106.8, 108.3, 108.3, 112.5, 114.0], "iao_charge": 1.06, "iao_charge_in_the_clean_stack": 1.05}, {"atom": "O225", "bonds_angstrom": {"Si198": 1.613, "Si10": 1.722}, "bond_angles_degrees": [127.9], "iao_charge": -0.94, "iao_charge_in_the_clean_stack": -0.88}, {"atom": "N162", "bonds_angstrom": {"Si212": 1.67, "Si192": 1.696, "Si175": 1.971}, "bond_angles_degrees": [83.9, 130.1, 136.9], "iao_charge": -1.15, "iao_charge_in_the_clean_stack": -1.15}, {"atom": "Si198", "bonds_angstrom": {"O232": 1.608, "O225": 1.613, "O245": 1.627, "N144": 1.753}, "bond_angles_degrees": [105.0, 108.3, 109.7, 110.3, 111.5, 111.9], "iao_charge": 1.71, "iao_charge_in_the_clean_stack": 1.66}], "new_bonds_angstrom": {"Si3–O245": 1.62, "Si10–O225": 1.72, "N162–Si175": 1.97, "Si198–O245": 1.63}, "broken_bonds_angstrom": {"Si3–O225": 3.33, "N162–Si198": 2.98}, "largest_move_of_a_host_atom_angstrom": {"within 5 Å": 2.46, "beyond": 0.31}, "included_correction_for_periodic_images_eV": 0.31, "near_atoms_angstrom": {"Si194": [-0.5, -0.66, -1.09], "Si1": [0.7, -0.87, 0.87], "Si11": [0.5, 1.08, 2.11], "N130": [-2.06, -1.11, -0.64], "N152": [-0.58, 0.46, -2.46], "N135": [2.14, -1.52, 0.09], "N139": [0.32, -1.84, -2.02], "N144": [0.63, 2.59, -0.91], "Si2": [-0.15, 2.82, 0.66], "Si192": [0.22, 1.97, -2.48], "Si218": [1.62, -2.64, -1.2], "Si13": [0.28, -2.81, 2.13], "Si7": [-3.41, -0.97, 0.43], "Si20": [-1.48, 0.9, 3.36], "Si17": [-3.33, 0.97, 1.84], "Si8": [-2.54, 2.92, 0.77], "Si198": [2.07, 3.58, -0.99], "N162": [1.6, 2.0, -3.47], "O245": [3.38, 2.72, -0.53], "Si14": [4.22, 0.82, 1.95], "Si10": [0.8, 4.88, 1.39], "O225": [1.94, 4.76, 0.1], "Si212": [2.39, 0.93, -4.49], "Si3": [4.52, 2.72, 0.61], "O232": [2.24, 4.18, -2.48], "Si175": [1.11, 3.89, -3.75], "O240": [-5.57, 2.58, -0.17], "Si12": [4.6, 4.76, 1.83]}}, "change of HSE06's formation energy in a cell of twice the area, eV": 0.04, "higher_forms_without_the_electronic_search": {"r²SCAN": [{"eV_higher": 1.04, "net_spin_moment_mu_B": 0, "new_bonds_angstrom": {"Si3–O245": 1.72, "Si198–O245": 1.67}}]}}], "charges_tried_and_not_held": {"HSE06": {"+1": "a hole lay in the stack's own filled states, wholly or in part"}, "r²SCAN": {"+2": "a hole lay in the stack's own filled states, wholly or in part", "+1": "a hole lay in the stack's own filled states, wholly or in part"}}, "agreement_of_the_functionals": {"formation_energies_of_one_sign": "3 of 3"}, "run_times": ["r²SCAN relaxation in our DFT code, 18 runs (244 to 245 atoms): 43 to 1,077 s each on 16 vCPUs (AMD EPYC, Intel Xeon, Intel Xeon Platinum 8488C).", "search of the defect's forms with the learned potential PET-MAD, 2 runs (245 atoms): 481 to 642 s each on 16 vCPUs (AMD EPYC).", "r²SCAN single point with a search for lower states in our DFT code, 5 runs (244 to 245 atoms): 87 to 212 s each on 16 vCPUs (AMD EPYC, AMD EPYC 9755, Intel Xeon, Intel Xeon 6975P-C).", "r²SCAN rough single points on the proposed forms in our DFT code, 5 runs (245 atoms): 57 to 100 s each on 16 vCPUs (AMD EPYC, Intel Xeon).", "relaxations with a learned potential, and not DFT, 4 runs (245 atoms): 8 to 14 s each on one shared H100.", "HSE06 relaxation in our DFT code, 4 runs (244 to 245 atoms): 209 to 1,628 s each on 16 vCPUs (AMD EPYC, Intel Xeon).", "HSE06 single point with a search for lower states in our DFT code (244 atoms): 364 s on 32 vCPUs (AMD EPYC).", "HSE06 relaxation in our DFT code, 4 runs (245 to 489 atoms): 29 to 81 s each on one H100.", "HSE06 single point with a search for lower states in our DFT code, 4 runs (245 atoms): 31 to 45 s each on one H100.", "HISS single point with a search for lower states in our DFT code, 3 runs (245 atoms): 44 to 64 s each on one H100.", "HISS single point with a search for lower states in our DFT code (244 atoms): 365 s on 32 vCPUs (AMD EPYC).", "TASK single point with a search for lower states in our DFT code, 3 runs (245 atoms): 12 to 16 s each on one H100.", "TASK single point with a search for lower states in our DFT code (244 atoms): 93 s on 16 vCPUs (AMD EPYC).", "r²SCAN relaxation in our DFT code (244 atoms): 11 s on one H100.", "HSE06 relaxation in our DFT code (488 atoms): 35 s on one H200."]}